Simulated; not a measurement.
{"formula": "Sc2ZrAg", "space_group": "P4/mmm", "property": "plasma frequency and Fermi velocity", "method": {"name": "r²SCAN", "program": "The DFT code and BoltzTraP2 26.3.1", "known_error": "In our tests on 28 metals, its plasma frequencies missed the measured ones by 13% in the median and were mostly too high, most of all in the magnets Fe and FeSn, at 1.7 and 2.6 times the measured."}, "notes": ["BoltzTraP2 interpolated the bands from 225 irreducible k-points. The sums over the Fermi surface are at 300 K, without spin–orbit coupling. The plasma frequency is Drude's, unscreened. All electrons are taken to have one mean free path λ, which isn't calculated. Correlations that make electrons heavier are left out."], "values": {"plasma_frequency_eV": 3.94, "rms_fermi_velocity_1e5_m_per_s": 3.59, "resistivity_times_mean_free_path_1e-16_ohm_m2": 11.9, "lowest_plasma_frequency_eV": 3.33, "highest_plasma_frequency_eV": 4.21, "resistivity_times_mean_free_path_along_best_axis_1e-16_ohm_m2": 10.6, "resistivity_times_mean_free_path_along_worst_axis_1e-16_ohm_m2": 16.0}, "structure": {"cell": {"a": 3.243, "c": 8.317}, "sites": [["Sc", "2g", 0, 0, 0.2697], ["Zr", "1c", 0.5, 0.5, 0], ["Ag", "1d", 0.5, 0.5, 0.5]], "relaxed_in": "r²SCAN", "starting_structure": "a calculated one from the Alexandria database"}, "ground_state": {"method": "r²SCAN", "program": "dft", "energy_above_hull_meV_per_atom": 29, "magnetic_order": "none"}, "notes_on_the_results": {"notes": ["The plasma frequency is 4.21 eV in the ab plane and 3.33 along c, with a root mean square of 3.94. On their own k-mesh, these sums have 1.01 states per eV and atom at the Fermi level.", "The resistivity times λ is 10.6 × 10⁻¹⁶ Ω m² in the ab plane and 16.0 along c, with a harmonic mean of 11.9."]}, "run_times": {"this_property": ["r²SCAN single point with band energies, 3 runs (4 atoms, 486 k-points): from 8 s (bands at 92 k-points) to 15 s (bands at 320 k-points) on 4 vCPUs (AMD EPYC), summing to 33 s.", "BoltzTraP2, band interpolation and Boltzmann transport, 2 runs (4 atoms, 5 bands): 4 s (92 irreducible k-points) and 5 s (225 irreducible k-points) on 4 vCPUs (AMD EPYC).", "Together these used 2.8 vCPU-minutes."]}}